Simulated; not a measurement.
{"formula": "Sr3MnBr8", "space_group": "C222", "property": "relaxed structure and formation energy", "method": {"name": "r²SCAN+U+rVV10 (U = 1.7 eV on Mn)", "program": "dft", "known_error": "On oxides and halides with a U in our tests, it missed measured formation enthalpies by 0.03 eV per atom and volumes by 2% on average. Its competing phases and elements may have used any of our builds. Put on one zero, their energies agreed within 0.13 meV per atom in nine of ten, but about one magnetic run in fifty ended in another state."}, "notes": ["A learned potential took the relaxation's first steps, and DFT finished it. No distortion of lower symmetry was looked for, except any that an order of spins or orbitals brings, so the crystal may be unstable against one.", "The hull is built from a list of measured and predicted phases of these elements, in the same method. Most of those were relaxed by a learned potential and then loosely by DFT, which in a few left the potential's cell as it was.", "The energies of the metals with a U, and of O₂, F₂ and Cl₂, each have a shift that is fitted to measured formation enthalpies.", "A label such as Sr1 counts that element's sites, in the structure's order.", "Our list of phases has no other structure of this formula, so none was compared.", "In our tests on five chlorides and bromides, the gap in r²SCAN with a U was up to 1.5 eV too narrow.", "r²SCAN+U+rVV10 can choose the wrong magnetic order, or give one to a crystal that really has none."], "caution": "Some of these results are doubtful; see the notes after them.", "structure": {"cell": {"a": 8.427, "b": 12.406, "c": 8.512}, "sites": [["Sr", "2a", 0, 0, 0], ["Sr", "4k", 0.25, 0.25, 0.7441], ["Mn", "2d", 0, 0, 0.5], ["Br", "4g", 0, 0.2442, 0], ["Br", "4h", 0, 0.217, 0.5], ["Br", "8l", 0.2324, 0.005, 0.7265]], "relaxed_in": "r²SCAN+U+rVV10 (U = 1.7 eV on Mn)", "before_relaxation": {"source": "a calculated one from the Alexandria database", "space_group": "C222", "cell": {"a": 8.587, "b": 13.045, "c": 8.581}, "sites": [["Sr", "2a", 0, 0, 0], ["Sr", "4k", 0.25, 0.25, 0.7435], ["Mn", "2d", 0, 0, 0.5], ["Br", "4g", 0, 0.235, 0], ["Br", "4h", 0, 0.2062, 0.5], ["Br", "8l", 0.2286, 0.0138, 0.7257]]}}, "values": {"formation_energy_eV_per_atom": -2.05, "energy_above_hull_meV_per_atom": 84, "band_gap_eV": 4.27, "gap_is_direct": true, "least_direct_gap_eV": 4.27, "density_g_per_cm3": 3.57, "volume_Å3_per_atom": 37.08, "magnetic_order": "ferromagnetic", "kind_of_order_is_decided_in_this_method": false, "net_moment_μB_per_formula_unit": 5.0, "dimensions_of_bonding": 3, "is_polar": false, "nearest_neighbours_Å": {"Mn–Br": 2.69, "Sr–Br": 2.99}, "neighbours": {"Sr1": "6 Br (2 at 3.03 and 4 at 3.04 Å) [SrBr₆ octahedron, angles 80 to 100°]", "Sr2": "6 Br (2 at 2.99, 2 at 3.03 and 2 at 3.05 Å) [SrBr₆ octahedron, angles 78 to 98°]", "Mn": "6 Br (2 at 2.69 and 4 at 2.75 Å) [MnBr₆ octahedron]", "Br1": "3 Sr at 3.03 Å", "Br2": "1 Mn at 2.69 Å and 2 Sr at 2.99 Å", "Br3": "1 Mn at 2.75 Å and 2 Sr at 3.04 and 3.05 Å"}, "lowest_mixture_of_other_formulas": [{"formula": "Sr2MnBr6", "space_group": "P2_1/c", "share_of_atoms": 0.75, "formation_energy_eV_per_atom": -2.037, "structure_is_from": "Alexandria"}, {"formula": "SrBr2", "space_group": "P4/n", "share_of_atoms": 0.25, "formation_energy_eV_per_atom": -2.424, "structure_is_from": "the Materials Project"}], "energy_above_that_mixture_meV_per_atom": 84}, "notes_on_the_results": {"notes": ["Another state ties with parallel spins, which are shown by convention.", "Through its 6 Br, Sr1 shares edges with 4 Sr and 2 Mn. Through its 6 Br, Sr2 shares edges with 2 Sr and 2 Mn, and corners with 4 Sr (Sr–Br–Sr 164 to 177°). Through its 6 Br, Mn shares edges with 6 Sr.", "The formation energy is relative to fcc Sr (ferromagnetic in r²SCAN+rVV10, unlike the real metal; the moments lower that metal by about 8 meV per Sr atom), Mn's fitted energy and solid Br₂.", "The magnetic order is undecided, since the lowest states are too close to rank with confidence. The spins lie 7.5 Å or more apart and hardly couple, so they would be paramagnetic at all but the lowest temperatures.", "The gap depends on the order: in r²SCAN+U+rVV10 and on the same k-points, another state, with opposed spins and no net moment, has a gap that is 0.18 eV wider.", "Occupations of the d shells' natural orbitals, out of 1 for each spin, with U = 1.7 eV on Mn: Mn, majority 1.00 × 5 and minority 0.10, 0.09, 0.02 × 3.", "The band gap is direct, at Γ. Both edges of the gap belong to the majority spin."]}, "run_times": {"relaxation_and_ground_state": ["The learned potential PET-OMat, first guess at the structure, which DFT may not use (12 atoms): 7 s on 4 vCPUs (Intel Xeon).", "r²SCAN+U+rVV10 single point, 7 runs (spin-polarised): from 21 s (12 atoms, 16 k-points, light settings) to 39 s (12 atoms, 36 k-points, light settings) on 4 vCPUs (Intel Xeon), summing to 3.5 min.", "r²SCAN+U+rVV10 single point, 3 runs (24 atoms, spin-polarised, light settings): from 6 s (12 k-points) to 13 s (16 k-points) on 16 vCPUs, summing to 26 s.", "r²SCAN+U+rVV10 relaxation, 4 runs (spin-polarised): from 11 s (12 atoms, 128 k-points, 2 steps) to 50 s (24 atoms, 64 k-points, 2 steps) on 16 vCPUs, summing to 1.8 min.", "r²SCAN+U+rVV10 single point with band energies, 2 runs (12 atoms, 128 k-points, spin-polarised): 14 s (bands at 32 k-points) and 48 s (bands at 4 k-points) on 16 vCPUs.", "Together these used 67 vCPU-minutes."]}}